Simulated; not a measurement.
{"formula": "InAl2SnS6", "space_group": "C2/c", "property": "phonon spectrum", "method": {"name": "harmonic phonons by finite displacements in r²SCAN", "program": "Our DFT code for the forces and phonopy 4.13 for the interpolation, with our own scripts for the force constants and sums", "known_error": "In our tests of r²SCAN, 11 of 136 crystals with a measured structure had an imaginary mode, and in 7 crystals whose lowest mode was at 20i to 73i cm⁻¹, VASP's lay within 9 cm⁻¹ of it."}, "notes": ["The force constants are from frozen waves at 6 distinct wavevectors, on a superlattice that is at least 12 Å across.", "The electrons are smeared by 0.15 eV, which weakens any anomaly that comes from the Fermi surface.", "The zone's boundary is listed only where a wave doubles the cell.", "In a metal an imaginary mode can depend on the functional: in our test on a compound without moments, one of about 70i cm⁻¹ in r²SCAN was a real 75 in PBEsol.", "The k-points can move a metal's low modes far: in our tests a denser mesh raised one by half in one metal, and made a large imaginary one real in another.", "The dispersion's lines are in the reciprocal axes of the conventional cell, and run from Γ up to the wave that doubles the primitive cell. A point with * is interpolated, which is least sure for the lowest branches, and can make a real mode imaginary.", "A negative frequency is an imaginary one.", "Wavevectors q are in the reciprocal axes of the conventional cell.", "The values leave out spin–orbit coupling."], "caution": "Some of these results are doubtful; see the notes after them.", "values": {"has_imaginary_modes": true, "most_imaginary_frequency_cm-1": -106, "most_imaginary_at": "Γ", "highest_frequency_cm-1": 465, "optical_frequencies_at_gamma_cm-1": [-106, 59, 61, 62, 72, 74, 85, 85, 87, 93, 101, 102, 108, 119, 119, 120, 129, 140, 149, 166, 176, 178, 185, 186, 190, 194, 195, 202, 218, 218, 222, 226, 234, 243, 246, 246, 256, 258, 275, 279, 283, 344, 344, 357, 363, 382, 395, 399, 402, 428, 430, 440, 440, 449, 450, 452, 465], "frequencies_at_zone_boundary_cm-1": {"q = (1/2, 1/2, 0)": [-62, 43, 48, 51, 52, 54, 63, 74, 83, 86, 86, 90, 90, 101, 104, 111, 111, 117, 125, 133, 143, 156, 168, 170, 173, 179, 182, 185, 189, 193, 202, 215, 220, 221, 223, 232, 235, 247, 252, 253, 263, 273, 280, 283, 344, 347, 358, 366, 384, 392, 394, 402, 428, 431, 439, 440, 448, 449, 454, 460], "q = (1, 0, 0)": [-33, 47, 52, 52, 59, 63, 71, 73, 76, 86, 88, 94, 94, 108, 111, 114, 115, 120, 121, 133, 141, 141, 157, 172, 173, 174, 186, 187, 188, 197, 205, 211, 215, 220, 224, 227, 236, 236, 253, 253, 262, 276, 278, 286, 347, 349, 356, 368, 383, 391, 391, 396, 428, 432, 438, 440, 447, 448, 456, 459], "q = (1/2, 1/2, 1/2)": [51, 52, 54, 61, 63, 64, 66, 67, 72, 78, 88, 96, 100, 106, 106, 108, 112, 115, 127, 133, 134, 141, 165, 174, 177, 180, 185, 189, 197, 199, 203, 206, 214, 220, 222, 228, 236, 243, 245, 252, 257, 261, 271, 273, 352, 354, 356, 360, 376, 389, 390, 399, 438, 440, 444, 446, 448, 454, 460, 463], "q = (0, 0, 1/2)": [51, 51, 57, 57, 61, 61, 65, 65, 85, 85, 94, 94, 104, 104, 109, 109, 120, 120, 122, 122, 141, 141, 166, 166, 180, 180, 193, 193, 197, 197, 201, 201, 210, 210, 228, 228, 237, 237, 254, 254, 260, 260, 271, 271, 354, 354, 355, 355, 382, 382, 397, 397, 436, 436, 444, 444, 454, 454, 463, 463], "q = (1, 0, 1/2)": [56, 56, 59, 59, 63, 63, 76, 76, 79, 79, 81, 81, 101, 101, 116, 116, 120, 120, 130, 130, 139, 139, 172, 172, 182, 182, 193, 193, 195, 195, 199, 199, 214, 214, 229, 229, 236, 236, 251, 251, 256, 256, 272, 272, 353, 353, 358, 358, 379, 379, 400, 400, 438, 438, 445, 445, 452, 452, 460, 460]}, "dispersion_cm-1": {"(ζ, 0, 0)": {"ζ = 0": [-106, 0, 0, 0, 59, 61, 62, 72, 74, 85, 85, 87, 93, 101, 102, 108, 119, 119, 120, 129, 140, 149, 166, 176, 178, 185, 186, 190, 194, 195, 202, 218, 218, 222, 226, 234, 243, 246, 246, 256, 258, 275, 279, 283, 344, 344, 357, 363, 382, 395, 399, 402, 428, 430, 440, 440, 449, 450, 452, 465], "ζ = 1/2*": [-62, 36, 37, 53, 54, 67, 68, 72, 77, 77, 82, 93, 97, 98, 106, 108, 116, 122, 127, 132, 145, 151, 166, 168, 177, 179, 186, 187, 190, 191, 200, 214, 216, 227, 230, 231, 235, 238, 251, 257, 261, 275, 278, 285, 344, 348, 358, 365, 381, 391, 398, 401, 428, 431, 439, 440, 448, 449, 456, 459], "ζ = 1": [-33, 47, 52, 52, 59, 63, 71, 73, 76, 86, 88, 94, 94, 108, 111, 114, 115, 120, 121, 133, 141, 141, 157, 172, 173, 174, 186, 187, 188, 197, 205, 211, 215, 220, 224, 227, 236, 236, 253, 253, 262, 276, 278, 286, 347, 349, 356, 368, 383, 391, 391, 396, 428, 432, 438, 440, 447, 448, 456, 459]}, "(0, ζ, 0)": {"ζ = 0": [-106, 0, 0, 0, 59, 61, 62, 72, 74, 85, 85, 87, 93, 101, 102, 108, 119, 119, 120, 129, 140, 149, 166, 176, 178, 185, 186, 190, 194, 195, 202, 218, 218, 222, 226, 234, 243, 246, 246, 256, 258, 275, 279, 283, 344, 344, 357, 363, 382, 395, 399, 402, 428, 430, 440, 440, 449, 450, 452, 465], "ζ = 1/2*": [-75, 29, 44, 54, 57, 60, 62, 70, 81, 82, 83, 87, 94, 103, 105, 108, 115, 116, 126, 131, 138, 155, 169, 169, 174, 174, 183, 185, 189, 195, 203, 217, 219, 221, 223, 231, 238, 248, 251, 252, 261, 274, 280, 283, 345, 346, 356, 366, 386, 391, 394, 399, 428, 431, 439, 440, 446, 451, 452, 462], "ζ = 1": [-33, 47, 52, 52, 59, 63, 71, 73, 76, 86, 88, 94, 94, 108, 111, 114, 115, 120, 121, 133, 141, 141, 157, 172, 173, 174, 186, 187, 188, 197, 205, 211, 215, 220, 224, 227, 236, 236, 253, 253, 262, 276, 278, 286, 347, 349, 356, 368, 383, 391, 391, 396, 428, 432, 438, 440, 447, 448, 456, 459]}, "(0, 0, ζ)": {"ζ = 0": [-106, 0, 0, 0, 59, 61, 62, 72, 74, 85, 85, 87, 93, 101, 102, 108, 119, 119, 120, 129, 140, 149, 166, 176, 178, 185, 186, 190, 194, 195, 202, 218, 218, 222, 226, 234, 243, 246, 246, 256, 258, 275, 279, 283, 344, 344, 357, 363, 382, 395, 399, 402, 428, 430, 440, 440, 449, 450, 452, 465], "ζ = 1/4*": [-50, 34, 38, 54, 60, 64, 64, 70, 72, 76, 86, 88, 93, 103, 107, 111, 114, 117, 125, 125, 143, 154, 162, 164, 178, 187, 190, 191, 194, 196, 200, 209, 213, 218, 227, 229, 242, 246, 250, 255, 259, 267, 274, 276, 347, 350, 356, 361, 380, 391, 399, 399, 429, 441, 444, 446, 449, 454, 454, 458], "ζ = 1/2": [51, 51, 57, 57, 61, 61, 65, 65, 85, 85, 94, 94, 104, 104, 109, 109, 120, 120, 122, 122, 141, 141, 166, 166, 180, 180, 193, 193, 197, 197, 201, 201, 210, 210, 228, 228, 237, 237, 254, 254, 260, 260, 271, 271, 354, 354, 355, 355, 382, 382, 397, 397, 436, 436, 444, 444, 454, 454, 463, 463]}}, "density_of_states": {"bin_width_cm-1": 25, "percent_of_modes": [0, 3, 10, 8, 9, 5, 5, 10, 7, 7, 7, 2, 0, 2, 5, 6, 1, 8, 5], "percent_imaginary": 0.9}, "mean_frequency_cm-1": null, "zero_point_energy_meV_per_atom": null, "vibrational_entropy_J_per_K_mol_atoms": null, "isochoric_heat_capacity_J_per_K_mol_atoms": null}, "structure": {"cell": {"a": 12.193, "b": 11.488, "c": 6.459, "beta": 102.06}, "sites": [["In", "4e", 0, 0.2204, 0.25], ["Al", "8f", 0.1887, 0.0876, 0.8016], ["Sn", "4e", 0, 0.6012, 0.25], ["S", "8f", 0.1206, 0.4055, 0.1427], ["S", "8f", 0.1301, 0.2489, 0.6152], ["S", "8f", 0.1344, 0.0748, 0.1143]], "relaxed_in": "r²SCAN", "starting_structure": "a calculated one from the Alexandria database"}, "ground_state": {"method": "r²SCAN", "program": "our DFT code", "energy_above_hull_meV_per_atom": 77, "magnetic_order": "none"}, "notes_on_the_results": {"notes": ["The imaginary modes weren't calculated again with more k-points, although too few can make one where the bands are steep.", "There are imaginary modes at 3 of the 6 wavevectors that were calculated. The lowest calculated mode is 106i cm⁻¹ at Γ. It has 99% of its kinetic energy on S. S moves furthest. So the crystal, as calculated, would distort at 0 K, unless zero-point motion prevents it. Heat can make such a structure stable, which harmonic phonons can't show.", "The sums over the modes don't count as values, since they need every mode to be real. With every imaginary mode, which is 0.9% of all, taken as a real one of the same size, the sums over the zone give a mean frequency of 223 cm⁻¹, a zero-point energy of 41.4 meV per atom, and at 298 K an entropy of 29.8 and a heat capacity of 22.2 J/(K·mol of atoms). The lowest gap in the spectrum runs from 286 to 343 cm⁻¹.", "It's calculated as a metal, without LO–TO splitting, so if the real crystal has a gap, the top of each band of modes may be too low."]}, "run_times": {"this_property": ["Our DFT code, r²SCAN single point, 142 runs: from 11 s (20 atoms, 96 k-points) to 99 s (40 atoms, 48 k-points) on 16 vCPUs, summing to 1.7 h.", "phonopy, phonon spectrum and thermal properties from given force constants (20 atoms): 3 s on 4 vCPUs (AMD EPYC).", "phonopy, phonon density of states from given force constants (20 atoms): 2 s on 4 vCPUs (AMD EPYC).", "phonopy, phonon dispersion from given force constants (20 atoms): 2 s on 4 vCPUs (AMD EPYC).", "Together these used 28 vCPU-hours."]}}